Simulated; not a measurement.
{"formula": "Sr2CaPt7B2", "space_group": "R-3m", "property": "optical response and colour of a metal", "method": {"name": "r²SCAN", "program": "dft", "known_error": "In our tests on 21 metals, its reflectance near 633 nm missed the measured one by 4 percentage points in the median, but by 19 to 28 in copper, TiN and AuAl₂, and in an earlier test by 38 in VN."}, "notes": ["The spectrum is that of independent particles, without local fields or spin–orbit coupling. The free electrons' damping isn't calculated, but taken as 0.1 eV. The transitions between bands are smeared by 0.1 eV, and their lifetimes, which would smooth peaks and dips, are left out.", "A reflectance is a flat surface's at normal incidence, and the colour is that of its mirror reflection in daylight. They and ε are means over polarisations. The film is free-standing and has that mean ε, and the sunlight is AM1.5G. The sphere is far smaller than the wavelength, and a value for a range is a mean over photon energy.", "The lowest plasmon is taken as the first energy at which ε₁ rises through zero with an ε₂ under 2, or under 5 if that zero is sharp. The strongest peak of energy loss can lie far higher. Over 8 eV ε₁ often grazes zero, so the plasmon can be many eV wide, and another zero could have counted. Its energy hasn't been tested against measurement."], "values": {"unscreened_plasma_energy_of_free_electrons_eV": 3.17, "least_unscreened_plasma_energy_over_polarisations_eV": 2.48, "polarisation_of_plasmon_and_onset": "along c", "lowest_plasmon_eV": 9.78, "interband_onset_eV": null, "reflectance_percent": {"450 nm": 48, "550 nm": 55, "633 nm": 62, "650 nm": 63}, "permittivity_at_633_nm": {"ε1": -8.2, "ε2": 16}, "interband_ε2": {"0.5 eV": 43, "0.75 eV": 38, "1 eV": 48, "1.25 eV": 41, "1.5 eV": 35, "2 eV": 15, "3 eV": 10, "5 eV": 5.6}, "plasmonic_quality_−ε1/ε2_at_633_nm": 0.51, "colour_CIELAB": {"L*": 79, "a*": 3, "b*": 8, "C*": 9}, "sunlight_absorbed_by_an_opaque_piece_percent": 40, "daylight_through_a_10_nm_film_percent": 31, "width_of_hyperbolic_range_eV": 0.0, "absorption_of_a_small_sphere_in_water_um2_per_um3": {"400 to 700 nm": 20, "700 to 1350 nm": 3.8}, "mean_interband_ε2_from_800_to_2500_nm": 41}, "structure": {"cell": {"a": 5.548, "c": 23.117}, "sites": [["Sr", "6c", 0, 0, 0.143], ["Ca", "3a", 0, 0, 0], ["Pt", "3b", 0, 0, 0.5], ["Pt", "18h", 0.1649, 0.8351, 0.3974], ["B", "6c", 0, 0, 0.3309]], "relaxed_in": "r²SCAN", "starting_structure": "a calculated one from the Open Quantum Materials Database"}, "ground_state": {"method": "r²SCAN", "program": "dft", "energy_above_hull_meV_per_atom": 0, "magnetic_order": "none"}, "notes_on_the_results": {"notes": ["The free electrons' plasma energy is 3.17 eV (2.5 across c and 4.2 along c). The plasmon is given for light polarised along c, where the crystal conducts best. That polarisation's ε₁ first rises through zero at 0.84 eV, but with an ε₂ of 48 that is too damped to count as a plasmon. The lowest zero that is sharp, or has little loss, is the plasmon at 9.78 eV.", "Up to 8 eV, the mean ε₂ of the transitions between bands has a local peak of 51 at 1.1 eV. For light polarised along c, the ε₂ of the transitions between bands is already over 1 at 0.3 eV, the lowest energy that is looked at, so no onset is given. A clear window, in which it stays under 1 just above the plasmon, is looked for only where the plasmon lies under 5 eV.", "At 633 nm, by axis, ε is −4.5 + 16i across c and −16 + 15i along c. Depending on the polarisation, it reflects 56% across c and 73% along c, a contrast of 17 points.", "The absorption of a small sphere of it in water has no strong, clear peak between 0.5 and 5 eV, but rises to 60 μm² per μm³ by 5 eV. The sphere's plasmon needs ε₁ near −3.5 and a small ε₂.", "From 4.32 eV to 4.93 eV, ε₁ is negative for one polarisation and positive for another, and that is the widest of several such stretches. But to count as hyperbolic it has to be larger in size than ε₂ in both, and no such range is 0.05 eV wide. Within that stretch it comes nearest at 4.68 eV, where ε is 0.89 + 5.9i across c and −0.73 + 5.5i along c."]}, "run_times": {"this_property": ["r²SCAN single point with independent-particle optics (12 atoms, 320 k-points, 193 bands, k·p interpolation between the k-points): 2.1 min on 4 vCPUs (AMD EPYC)."]}}